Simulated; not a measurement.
{"formula": "ScAuSi", "space_group": "P-6m2", "property": "surface energy and work function", "of": {"face": "(1 0 -1 0)", "terminations": ["Si, with Sc at 1.22 Å beneath it as cut", "Au, with Sc at 1.22 Å beneath it as cut"]}, "method": {"name": "r²SCAN on a slab", "program": "dft", "known_error": "In our r²SCAN tests, work functions were 0.2 eV too low on average and up to 0.7 (37 faces of 16 crystals), and five elements' mean surface energies within 21% of measurement; compounds' are untested."}, "notes": ["The surface stress is rough: in our test on one face of a metal, it went from 0.8 to 1.9 N/m with the mesh and the thickness.", "The slab's two sides differ, so its energy and stress are their means, and any pair of numbers is in the order of the terminations.", "The slab is bare and stoichiometric. A learned potential (PET-OMat) chose its cut and starting positions, from which r²SCAN relaxed it, with its middle held. A reconstruction may have been missed, and no other thickness was tried.", "The values leave out spin–orbit coupling."], "values": {"mean_surface_energy_J_per_m2": 1.89, "work_function_eV": [4.93, 5.01], "mean_tensile_surface_stress_averaged_over_directions_N_per_m": 2.8, "outer_atoms_move_out_from_slab_middle_A": [{"Si": -0.02}, {"Au": -0.05}]}, "structure": {"cell": {"a": 4.222, "c": 6.87}, "sites": [["Sc", "1a", 0, 0, 0], ["Sc", "1b", 0, 0, 0.5], ["Au", "2h", "1/3", "2/3", 0.2146], ["Si", "2i", "2/3", "1/3", 0.296]], "relaxed_in": "r²SCAN", "starting_structure": "a measured one from the Crystallography Open Database", "slab": {"atoms": 24, "thickness_A": 14.6, "surface_cell": {"a": 4.22, "b": 6.87, "gamma": 90.0}}}, "ground_state": {"method": "r²SCAN", "program": "dft", "energy_above_hull_meV_per_atom": 0, "magnetic_order": "none"}, "notes_on_the_results": {"notes": ["The cut breaks 13.8 Au–Si (2.50 Å), 13.8 Sc–Au (2.85 to 3.13 Å) and 13.8 Sc–Si (2.81 to 3.17 Å) bonds per nm², for the two new faces together.", "Another cut of this face gives 1.71 J/m², as the mean of its two sides.", "The remaining notes are on the crystal's structure and ground state.", "Spin–orbit coupling takes the ground state's density of states at the Fermi level from 0.12 to 0.15 per eV per atom."]}, "run_times": {"this_property": ["The learned potential PET-OMat, first guess at the structure, which DFT may not use (6 atoms): 7 s on 4 vCPUs (Intel Xeon).", "The learned potential PET-OMat, screening and relaxations of candidate slabs, 4 runs (at most 112 atoms): from 32 s (1 face) to 3.6 min (12 faces) on 16 vCPUs (AMD EPYC), summing to 6.0 min.", "r²SCAN relaxation in a fixed cell, 5 runs (cell with vacuum): from 11 s (12 atoms, 81 k-points, 5 steps) to 4.2 min (60 atoms, 25 k-points, 7 steps) on 16 vCPUs (AMD EPYC), summing to 7.4 min.", "r²SCAN single point, 4 runs: from 25 s (12 atoms, 169 k-points, cell with vacuum) to 1.9 min (6 atoms, 1,911 k-points) on 4 vCPUs (AMD EPYC), summing to 4.1 min.", "r²SCAN single point, 5 runs: from 33 s (24 atoms, 104 k-points, cell with vacuum) to 4.4 min (60 atoms, 49 k-points, cell with vacuum) on 16 vCPUs (AMD EPYC), summing to 8.4 min.", "Together these used 6.1 vCPU-hours.", "These runs were for 5 cuts of its faces together."]}}